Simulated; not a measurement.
{"material": "PtTeSe on GaS", "family": "stacked monolayers of unlike semiconductors", "design": {"first": "GaS", "second": "PtTeSe"}, "what": "The band offsets of one monolayer on another. The barrier for an electron is the second sheet's conduction edge less the first's, and for a hole the first's valence edge less the second's. Where a sheet's two faces are of different elements, the one named last faces the other sheet. A polar sheet's free structure may be given either way up. No sheet's stability was tested. Structures are Cartesian, in Å.", "method": "Each free sheet is relaxed in r²SCAN+rVV10 within its structure type, after a rough relaxation in PBEsol. Its band edges against the vacuum are HSE06's, with r²SCAN's shift by spin–orbit coupling. A slightly strained common cell, relaxed in r²SCAN+rVV10, adds the dipole that joining makes. It stands for a twisted or incommensurate stack, on which the spacing and binding depend. The sheets' mixing of states and screening of each other are left out, as are excitons, and an alloy is one ordered cell. All is in VASP, without spin polarisation.", "check_against_measurements": {"summary": "No barrier for electrons was scored against a measurement in this family. Five between dichalcogenides of Mo, W or Pt were missed by 0.07 eV on average (Baranowski 2017, Li 2021, Catanzaro 2023, Zhao 2024, Zhang 2025). The one that was found for another sheet, from MoS₂ into BN, is converted from two measurements for holes that disagree (Xing 2020, Huberich 2026), and the calculation is 1.3 eV under their mean. The barrier for holes failed its check, mostly through doubtful measurements that it missed by up to 2.8 eV, as from WSe₂ into SnS₂ (Zribi 2019). It was 0.4 to 0.5 eV too small into BN from three dichalcogenides (Ulstrup 2019, Sushko 2020, Magorrian 2022), and 0.4 too large from MoSe₂ into PbI₂ (Xiao 2020). From WS₂ into GaS it is 0.97 eV, against 0.58 for stoichiometric GaS and 0.92 for a sulphur-poor film (Lu 2021). The least change below is a guess from those misses. No binding energy was checked.", "properties": {"barrier for electrons": {"bar": "unchecked", "least_change_taken_as_resolved": "0.6 eV"}}, "failed": {"barrier for holes": "an error in a change of 1.12 eV, against a bar of 0.35 and 1.07 for predicting no change, mostly through three doubtful measurements among nine"}}, "first": {"name": "GaS", "formula": "GaS", "structure_type": "like GaSe, with pairs of bonded cations", "edges_against_the_facing_vacuum_eV": {"r2SCAN": {"valence": -6.477, "conduction": -3.628}, "HSE06": {"valence": -6.811, "conduction": -3.51}, "HSE06_with_spin_orbit_shift": {"valence": -6.807, "conduction": -3.509}}, "edges_in_this_cell's_zone": ["0.34 Å⁻¹ from Γ", "M"], "gap_eV": 3.297, "least_direct_gap_eV": 3.82, "vacuum_rise_from_far_to_facing_side_eV": 0.0, "before_relaxing": {"symbols": ["S", "Ga", "Ga", "S"], "cell": [[3.4958, 0.0, 0.0], [-1.7479, 3.027452, 0.0], [0.0, 0.0, 18.517846]], "positions": [[0.0, 2.018301, 7.0], [0.0, 0.0, 8.038923], [0.0, 0.0, 10.478923], [0.0, 2.018301, 11.517846]]}, "relaxed": {"symbols": ["S", "Ga", "Ga", "S"], "cell": [[3.574396, 0.0, 0.0], [-1.787198, 3.095518, 0.0], [0.0, 0.0, 18.595889]], "positions": [[-0.0, 2.063679, 7.0], [-0.0, 0.0, 8.078039], [-0.0, 0.0, 10.51785], [-0.0, 2.063679, 11.595889]]}}, "second": {"name": "PtTeSe", "formula": "PtTeSe", "structure_type": "octahedra, like CdI₂", "edges_against_the_facing_vacuum_eV": {"r2SCAN": {"valence": -5.848, "conduction": -4.722}, "HSE06": {"valence": -5.997, "conduction": -4.565}, "HSE06_with_spin_orbit_shift": {"valence": -5.727, "conduction": -4.596}}, "edges_in_this_cell's_zone": ["Γ", "0.82 Å⁻¹ from Γ"], "gap_eV": 1.131, "least_direct_gap_eV": 1.656, "vacuum_rise_from_far_to_facing_side_eV": 0.883, "before_relaxing": {"symbols": ["Se", "Pt", "Te"], "cell": [[3.6608, 0.0, 0.0], [-1.8304, 3.170346, 0.0], [0.0, 0.0, 17.188142]], "positions": [[-0.0, 2.113564, 7.0], [0.0, 0.0, 8.444454], [1.8304, 1.056782, 10.188142]]}, "relaxed": {"symbols": ["Se", "Pt", "Te"], "cell": [[3.832608, 0.0, 0.0], [-1.916304, 3.319136, 0.0], [0.0, 0.0, 16.727501]], "positions": [[-0.0, 2.212757, 7.0], [-0.0, 0.0, 8.309944], [1.916304, 1.106379, 9.727501]]}}, "alignment": "type I, with both carriers lowest in PtTeSe", "barriers_from_first_into_second_eV": {"electron": -0.955, "hole": -1.211}, "stack": {"principal_strains": [[0.0152, 0.0152], [-0.0145, -0.0145]], "spacing_A": 3.451, "rigid_binding_meV_per_A2": 13.37, "rise_of_second_sheet_by_the_dipole_eV": 0.131, "before_relaxing": {"symbols": ["S", "Ga", "Ga", "S", "S", "Ga", "Ga", "S", "S", "Ga", "Ga", "S", "S", "Ga", "Ga", "S", "S", "Ga", "Ga", "S", "S", "Ga", "Ga", "S", "S", "Ga", "Ga", "S", "S", "Ga", "Ga", "S", "S", "Ga", "Ga", "S", "S", "Ga", "Ga", "S", "S", "Ga", "Ga", "S", "S", "Ga", "Ga", "S", "S", "Ga", "Ga", "S", "Se", "Pt", "Te", "Se", "Pt", "Te", "Se", "Pt", "Te", "Se", "Pt", "Te", "Se", "Pt", "Te", "Se", "Pt", "Te", "Se", "Pt", "Te", "Se", "Pt", "Te", "Se", "Pt", "Te", "Se", "Pt", "Te", "Se", "Pt", "Te", "Se", "Pt", "Te"], "cell": [[13.083551, 0.0, 0.0], [-6.541776, 11.330688, 0.0], [0.0, 0.0, 24.66239]], "positions": [[-1.509641, 9.006444, 7.0], [-3.019282, 10.459096, 8.078039], [-3.019282, 10.459096, 10.51785], [-1.509641, 9.006444, 11.595889], [2.012854, 8.134852, 7.0], [0.503213, 9.587505, 8.078039], [0.503213, 9.587505, 10.51785], [2.012854, 8.134852, 11.595889], [5.535348, 7.263261, 7.0], [4.025708, 8.715914, 8.078039], [4.025708, 8.715914, 10.51785], [5.535348, 7.263261, 11.595889], [9.057843, 6.39167, 7.0], [7.548202, 7.844322, 8.078039], [7.548202, 7.844322, 10.51785], [9.057843, 6.39167, 11.595889], [-0.503214, 5.520078, 7.0], [-2.012854, 6.972731, 8.078039], [-2.012854, 6.972731, 10.51785], [-0.503214, 5.520078, 11.595889], [3.019281, 4.648487, 7.0], [1.50964, 6.101139, 8.078039], [1.50964, 6.101139, 10.51785], [3.019281, 4.648487, 11.595889], [6.541776, 3.776896, 7.0], [5.032135, 5.229548, 8.078039], [5.032135, 5.229548, 10.51785], [6.541776, 3.776896, 11.595889], [10.06427, 2.905304, 7.0], [8.554629, 4.357957, 8.078039], [8.554629, 4.357957, 10.51785], [10.06427, 2.905304, 11.595889], [0.503214, 2.033713, 7.0], [-1.006427, 3.486365, 8.078039], [-1.006427, 3.486365, 10.51785], [0.503214, 2.033713, 11.595889], [4.025708, 1.162122, 7.0], [2.516067, 2.614774, 8.078039], [2.516067, 2.614774, 10.51785], [4.025708, 1.162122, 11.595889], [7.548203, 0.29053, 7.0], [6.038562, 1.743183, 8.078039], [6.038562, 1.743183, 10.51785], [7.548203, 0.29053, 11.595889], [4.528921, 10.749626, 7.0], [9.561056, 0.871591, 8.078039], [9.561056, 0.871591, 10.51785], [4.528921, 10.749626, 11.595889], [-5.032135, 9.878035, 7.0], [0.0, 0.0, 8.078039], [0.0, 0.0, 10.51785], [-5.032135, 9.878035, 11.595889], [4.671183, 7.723792, 14.934889], [3.580887, 9.61224, 16.244833], [2.490592, 7.723791, 17.66239], [7.942071, 5.835344, 14.934889], [6.851775, 7.723792, 16.244833], [5.761479, 5.835344, 17.66239], [-1.870592, 7.723792, 14.934889], [-2.960888, 9.61224, 16.244833], [-4.051184, 7.723791, 17.66239], [1.400295, 5.835344, 14.934889], [0.31, 7.723792, 16.244833], [-0.780296, 5.835344, 17.66239], [4.671183, 3.946896, 14.934889], [3.580887, 5.835344, 16.244833], [2.490592, 3.946896, 17.66239], [7.942071, 2.058448, 14.934889], [6.851775, 3.946896, 16.244833], [5.76148, 2.058448, 17.66239], [11.212959, 0.17, 14.934889], [10.122663, 2.058448, 16.244833], [9.032368, 0.17, 17.66239], [-1.870592, 3.946896, 14.934889], [-2.960888, 5.835344, 16.244833], [9.032367, 3.946896, 17.66239], [1.400296, 2.058448, 14.934889], [0.31, 3.946896, 16.244833], [-0.780296, 2.058448, 17.66239], [4.671184, 0.17, 14.934889], [3.580888, 2.058448, 16.244833], [2.490592, 0.17, 17.66239], [1.400295, 9.61224, 14.934889], [6.851776, 0.17, 16.244833], [-0.780296, 9.612239, 17.66239], [-5.14148, 9.61224, 14.934889], [0.31, 0.17, 16.244833], [5.761479, 9.612239, 17.66239]]}, "relaxed": {"symbols": ["S", "Ga", "Ga", "S", "S", "Ga", "Ga", "S", "S", "Ga", "Ga", "S", "S", "Ga", "Ga", "S", "S", "Ga", "Ga", "S", "S", "Ga", "Ga", "S", "S", "Ga", "Ga", "S", "S", "Ga", "Ga", "S", "S", "Ga", "Ga", "S", "S", "Ga", "Ga", "S", "S", "Ga", "Ga", "S", "S", "Ga", "Ga", "S", "S", "Ga", "Ga", "S", "Se", "Pt", "Te", "Se", "Pt", "Te", "Se", "Pt", "Te", "Se", "Pt", "Te", "Se", "Pt", "Te", "Se", "Pt", "Te", "Se", "Pt", "Te", "Se", "Pt", "Te", "Se", "Pt", "Te", "Se", "Pt", "Te", "Se", "Pt", "Te", "Se", "Pt", "Te"], "cell": [[13.083551, 0.0, 0.0], [-6.541776, 11.330688, 0.0], [0.0, 0.0, 24.788767]], "positions": [[-1.508675, 9.005052, 7.000668], [-3.016135, 10.457608, 8.05366], [-3.010368, 10.463134, 10.490204], [-1.506589, 9.01135, 11.547415], [2.01072, 8.134227, 7.000236], [0.505316, 9.585664, 8.054773], [0.506885, 9.586727, 10.496015], [2.012694, 8.1303, 11.552345], [5.534147, 7.261663, 7.005642], [4.022199, 8.713123, 8.05409], [4.02187, 8.707099, 10.491662], [5.543796, 7.258046, 11.536582], [9.059266, 6.394916, 7.001737], [7.547131, 7.847875, 8.053365], [7.550757, 7.844178, 10.487857], [9.066181, 6.400121, 11.546583], [-0.502032, 5.520863, 7.0], [-2.011144, 6.974863, 8.054315], [-2.008135, 6.976111, 10.494534], [-0.502722, 5.522274, 11.555567], [3.015344, 4.646634, 7.000987], [1.507507, 6.099559, 8.054945], [1.506874, 6.099041, 10.496527], [3.012841, 4.646695, 11.553098], [6.542254, 3.776693, 7.002381], [5.027453, 5.225094, 8.056179], [5.028904, 5.220363, 10.49795], [6.544478, 3.778053, 11.557676], [10.063879, 2.906032, 7.006482], [8.553855, 4.363248, 8.057012], [8.553555, 4.36156, 10.500054], [10.060127, 2.901856, 11.552109], [0.501197, 2.034392, 7.000444], [-1.006421, 3.49041, 8.055494], [-1.012844, 3.492521, 10.495868], [0.491653, 2.031478, 11.536879], [4.026807, 1.162805, 7.0063], [2.511943, 2.61188, 8.055198], [2.511079, 2.615641, 10.493336], [4.02141, 1.169756, 11.543701], [7.550942, 0.288196, 7.00228], [6.043677, 1.741818, 8.057177], [6.045323, 1.743722, 10.500715], [7.550301, 0.285715, 11.555177], [4.528472, 10.747995, 7.000991], [9.564891, 0.87063, 8.055922], [9.559754, 0.870991, 10.495456], [4.529219, 10.73964, 11.533221], [-5.031432, 9.8794, 7.000864], [-0.000877, 0.000633, 8.052222], [-0.003906, 0.001818, 10.483432], [-5.030786, 9.884935, 11.522316], [4.663313, 7.730803, 15.000472], [3.578302, 9.616018, 16.333752], [2.489144, 7.722667, 17.780696], [7.933817, 5.829729, 14.995647], [6.847373, 7.720311, 16.336198], [5.757117, 5.830335, 17.786808], [-1.874127, 7.71745, 14.993351], [-2.958565, 9.609664, 16.335181], [-4.052251, 7.719874, 17.784912], [1.401821, 5.836012, 14.987024], [0.309486, 7.722764, 16.324885], [-0.781491, 5.836399, 17.780156], [4.674118, 3.9436, 14.990006], [3.579702, 5.834937, 16.326178], [2.492791, 3.946403, 17.782598], [7.941863, 2.06311, 14.990655], [6.850095, 3.945819, 16.331435], [5.764564, 2.056817, 17.788767], [11.213881, 0.181108, 15.005638], [10.121576, 2.062293, 16.332086], [9.031167, 0.174778, 17.787022], [-1.868185, 3.947209, 14.991247], [-2.961004, 5.834678, 16.327201], [9.029691, 3.948953, 17.787609], [1.411781, 2.060584, 15.001797], [0.311227, 3.949586, 16.328896], [-0.781264, 2.06317, 17.784744], [4.676749, 0.163392, 14.996776], [3.584717, 2.05696, 16.332189], [2.495134, 0.169727, 17.7862], [1.398709, 9.616618, 14.990654], [6.854427, 0.170454, 16.328796], [-0.77481, 9.612474, 17.783102], [-5.143118, 9.605493, 15.012279], [0.312718, 0.17267, 16.336643], [5.759679, 9.613345, 17.785742]]}}, "run_times": ["r²SCAN+rVV10 relaxation of a free sheet in VASP, on 9×9 k-points (4 atoms): 364 s on 16 vCPUs (AMD EPYC).", "r²SCAN and HSE06 bands of a free sheet in VASP, on 18×18 k-points (4 atoms): 616 s on 16 vCPUs (AMD EPYC).", "r²SCAN bands of a free sheet with spin–orbit coupling in VASP, on 36×36 k-points (4 atoms): 1,015 s on 16 vCPUs (AMD EPYC).", "r²SCAN+rVV10 relaxation of a free sheet in VASP, on 8×8 k-points (3 atoms): 278 s on 16 vCPUs (AMD EPYC).", "r²SCAN and HSE06 bands of a free sheet in VASP, on 12×12 k-points (3 atoms): 87 s on 16 vCPUs (Intel Xeon).", "r²SCAN bands of a free sheet with spin–orbit coupling in VASP, on 24×24 k-points (3 atoms): 518 s on 16 vCPUs (AMD EPYC).", "r²SCAN+rVV10 search for the stack's spacing in VASP, on 2×2 k-points (88 atoms): 4,554 s on 60 vCPUs (Intel Xeon).", "r²SCAN+rVV10 relaxation of the stack in VASP, on 2×2 k-points (88 atoms): 2,131 s on 60 vCPUs (Intel Xeon).", "r²SCAN+rVV10 energy and dipole of the stack in VASP, on 2×2 k-points (88 atoms): 872 s on 60 vCPUs (Intel Xeon).", "r²SCAN+rVV10 energy and dipole of the stack's lower sheet in VASP, on 2×2 k-points (52 atoms): 863 s on 60 vCPUs (AMD EPYC).", "r²SCAN+rVV10 energy and dipole of the stack's upper sheet in VASP, on 2×2 k-points (36 atoms): 395 s on 60 vCPUs (AMD EPYC)."]}